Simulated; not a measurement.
{"property": "core-level binding energies and their shifts (XPS)", "surface": "bare hexagonal La₂O₃(0001)", "species": "SiHMe3 (trimethylsilane), after a reaction on the surface. It is split into C3H9Si (bonded to the surface's O) and H (bonded to the surface's La). Within the adsorbate 1 Si–H bond opened. Within the slab 1 La–O bond formed.", "structure_from": "r²SCAN+rVV10 in our DFT code relaxed it, after a search with a learned potential. That search was for the whole adsorbate and met this product on the way, so other products may lie lower, and the barrier to it wasn't calculated. In that functional it lies at -0.78 eV from the clean slab and the free adsorbate.", "series": ["Core levels of the products of the adsorption of trimethylsilyl compounds, Me3SiX, on bare hexagonal La₂O₃(0001), changing the group X", "Core levels of the products of the adsorption of the methylsilanes on bare hexagonal La₂O₃(0001), changing the number of methyl groups", "Core levels of the products of the adsorption of SiHMe3 on bare oxides, changing the oxide"], "slab": "The slab was cut from the bulk crystal, with 2 layers of five planes, of which the lowest is held. Its back is bare and relaxed. Here its cell has 54 O, 36 La, Si, 10 H and 3 C in all, on 1.20 nm², which makes 0.83 of the added species per nm².", "definition": "A binding energy is the energy that takes one electron out of that atom's core shell, with the other electrons relaxed and the nuclei held, as in the main line of an X-ray photoelectron spectrum (XPS). It counts from the clean face's vacuum level, with the substrate's own lines held where they are on the clean face, as spectra are aligned in practice. A measured spectrum counts from the sample's Fermi level, and so lies several eV lower, so it's the distances between the lines here, the substrate's included, that compare with one. A shift is this line less the other, so that a positive one is a higher binding energy. Its initial-state part is the change in the depth of the shell's Kohn–Sham level without a hole, and its final-state part is the rest, which is negative where the hole is better screened. Satellites, multiplets and vibrations are left out.", "method": "Plane-wave PAW DFT in VASP 6.6.1, in r²SCAN, HSE06 and PBEsol, all on that one structure, with a cutoff of 450 eV, real-space projectors, Gaussian smearing of 0.05 eV, the Γ point, and the Coulomb kernel cut off across the vacuum. The PAW files are O, La, Si_GW, H and C. Each energy is the difference of two self-consistent total energies, with and without the hole (ΔSCF). The hole is spherical and has no spin, and the rest of the core is frozen. The runs have no spin. The electron leaves the slab. Our own classical correction turns the thin slab, with a hole in every cell, into a thick solid with one hole. It treats the hole as a charge in a layered dielectric (after Komsa and Pasquarello, Phys. Rev. Lett. 110, 095505, 2013), whose permittivity is the slab's own answer to a field in r²SCAN. With a hole the bands' fillings are held, with few or no empty bands, so VASP's warnings of too few bands and of their order are expected. The energy is minimised until a step gains under 3 meV, or for at most 16 steps (twice, if those still gain over 30), in PBEsol from the ground state's orbitals, and then in each other functional from the last one's. That aims at the state which grows out of the ground state, though where the hole pulls an empty level down, electrons can drift into it. Charges are Bader's, from critic2, and count the hole's own. They're only a rough guide to a shift, since a hole makes its atom's basin swell, and the border between two atoms of one element moves easily. So a species' gain of Bader electrons overstates what the hole draws from the slab, most of all where its atom is bonded to the surface. A bond here is a distance within about 0.4 Å of the sum of two covalent radii. For H that is 0.3 Å, so a line's fragment may be named without an H that bridges to the surface.", "scale": "The calculation gives only differences, so each functional is made to match one measured line of each element, which no shift depends on: Si 2p3/2 at 107.1 eV in SiH4 gas (our estimate from the 107.3 eV that Ozaki et al., 2016 give for Si 2p, which we take for the doublet's centre); C 1s at 290.84 eV in CH4 gas (as given by Wang and Chong, 2025); O 1s at 539.9 eV in H2O gas (as given by Ozaki et al., 2016).", "known_errors": "Our lab check was on OH, water and small molecules on oxides, half of them on TiO₂. r²SCAN missed 14 measured shifts between two lines of one element in one sample by 0.30 eV on average, or 11% of their mean size (HSE06 by 0.31 eV and PBEsol by 0.29 eV), and by 1.1 at most, and had the right sign in 14 of the 14 of 0.2 eV or more. It missed 4 distances between lines of unlike elements by 0.34 eV on average, or 0.16% (HSE06 by 0.26 eV and PBEsol by 0.53 eV), and by 0.5 at most. That met our own marks. It had no case like this one, with such a species on this sort of substrate, so these values' errors may be larger. On the molecules by which we chose the PAW files, r²SCAN's shifts differed on average from those of all-electron PySCF, whose whole core relaxes, by 0.18 eV for Si (7%; 6 molecules; 0.11 eV in the final-state part alone), 0.05 eV for C (1%; 10 molecules; 0.03 eV in the final-state part alone) and 0.03 eV for O (2%; 8 molecules; 0.05 eV in the final-state part alone). In tests on a few insulators and semiconductors, a line moved by 0.03 eV on average and 0.16 at most with the holes twice as far apart, at the same coverage (21 holes, in PBEsol); by 0.03 eV on average and 0.10 at most with a thicker slab (9 holes, in PBEsol); by 0.01 eV on average and 0.08 at most with a finer k-mesh (15 holes, in PBEsol); by 0.03 eV on average and 0.13 at most with a cutoff of 600 eV and exact projectors (9 holes, in r²SCAN). Between our thin slabs of one compound, the distance of the substrate's own lines from each other varies by up to about 0.4 eV (0.7 in SrTiO₃). No shift of a surface species from a free molecule was checked against measurements, and such a one also has the error of the face's vacuum level. The lines are for this coverage, and include the field of the species in the other cells. In three PBEsol tests outside metals, a quarter of the coverage moved a line by 0.14 to 0.37 eV, or 14 to 27% of the species' change to the vacuum level. A line also depends on its structure: bonds 0.02 Å shorter moved one molecule's Hf 4f by 0.22 eV.", "not_calculated": "La's line, which charge transfer splits in two.", "substrate": {"about": "Its own lines are of a hole on one atom near the clean slab's middle, which is only 5 Å under its outermost atoms, moved by their initial-state shifts to the mean of that element's atoms there.", "doubt": "The energy of the hole in O was slow to settle, so such a line, and the shifts from it, are less sure.", "binding_energy_eV": {"O 1s": {"r²SCAN": 533.14, "HSE06": 533.09, "PBEsol": 533.43}}, "electronic_permittivity_in_the_slab's_middle_in_r²SCAN": 4.4, "change_of_the_vacuum_level_from_the_clean_face's_in_r²SCAN_eV": -0.24}, "lines": [{"line": "Si 2p3/2", "atom": "Si1", "which_is": "Si in C3H9Si, bonded to 3 C, and to O of the surface", "atoms_like_it_with_itself": 1, "bond_lengths_ang": {"C": [1.87, 1.87, 1.87], "surface O": [1.65]}, "height_over_the_clean_face's_outermost_heavy_atom_ang": 2.2, "doubt": "Its energy was slow to settle, as La₂O₃'s is without a hole too, and so is a little less sure.", "binding_energy_eV": {"r²SCAN": 105.43, "HSE06": 105.49, "PBEsol": 105.36}, "shifts": [{"from": "free SiHMe3's Si bonded to H and 3 C", "eV": {"r²SCAN": -0.54, "HSE06": -0.5, "PBEsol": -0.63}, "initial-state_part_in_r²SCAN_eV": 0.58, "final-state_part_in_r²SCAN_eV": -1.12}], "in_r²SCAN": {"bader_charge_without_and_with_the_hole_e": [2.9, 2.2], "species'_gain_of_bader_electrons_with_the_hole": 0.27, "correction_for_the_hole's_images_already_included_eV": 3.23}}, {"line": "C 1s", "atom": "C2", "which_is": "C in C3H9Si, bonded to 3 H and Si", "atoms_like_it_with_itself": 3, "bond_lengths_ang": {"H": [1.09, 1.09, 1.1], "Si": [1.87]}, "height_over_the_clean_face's_outermost_heavy_atom_ang": 2.8, "doubt": "Its energy was slow to settle, as La₂O₃'s is without a hole too, and so is a little less sure.", "binding_energy_eV": {"r²SCAN": 288.92, "HSE06": 288.98, "PBEsol": 288.91}, "shifts": [{"from": "free SiHMe3's C bonded to 3 H and Si", "eV": {"r²SCAN": -1.0, "HSE06": -0.96, "PBEsol": -1.08}, "initial-state_part_in_r²SCAN_eV": 0.19, "final-state_part_in_r²SCAN_eV": -1.19}], "in_r²SCAN": {"bader_charge_without_and_with_the_hole_e": [-0.77, -1.42], "species'_gain_of_bader_electrons_with_the_hole": 0.13, "range_of_the_like_atoms'_initial-state_shifts_from_this_one_eV": [-0.1, 0.05], "correction_for_the_hole's_images_already_included_eV": 3.3}}, {"line": "O 1s", "atom": "O3", "which_is": "surface O bonded to 3 La, and to Si of the species", "atoms_like_it_with_itself": 1, "bond_lengths_ang": {"La": [2.43, 2.6, 2.61], "species Si": [1.65]}, "height_over_the_clean_face's_outermost_heavy_atom_ang": 0.5, "doubt": "Its energy was slow to settle, as La₂O₃'s is without a hole too, and so is a little less sure.", "binding_energy_eV": {"r²SCAN": 535.1, "HSE06": 535.11, "PBEsol": 535.2}, "shifts": [{"from": "the substrate's own line", "eV": {"r²SCAN": 1.96, "HSE06": 2.02, "PBEsol": 1.78}, "initial-state_part_in_r²SCAN_eV": 1.14, "final-state_part_in_r²SCAN_eV": 0.82}], "in_r²SCAN": {"bader_charge_without_and_with_the_hole_e": [-1.56, -0.92], "correction_for_the_hole's_images_already_included_eV": 3.01}}, {"line": "O 1s", "atom": "O4", "which_is": "surface O bonded to 4 La", "atoms_like_it_with_itself": 1, "bond_lengths_ang": {"La": [2.29, 2.33, 2.37, 2.77]}, "height_over_the_clean_face's_outermost_heavy_atom_ang": -0.7, "doubt": "Its energy was slow to settle, as La₂O₃'s is without a hole too, and so is a little less sure.", "binding_energy_eV": {"r²SCAN": 533.12, "HSE06": 533.08, "PBEsol": 533.4}, "shifts": [{"from": "the substrate's own line", "eV": {"r²SCAN": -0.02, "HSE06": -0.01, "PBEsol": -0.03}, "initial-state_part_in_r²SCAN_eV": -0.14, "final-state_part_in_r²SCAN_eV": 0.12}], "in_r²SCAN": {"bader_charge_without_and_with_the_hole_e": [-1.36, -0.84], "correction_for_the_hole's_images_already_included_eV": 2.8}}], "agreement_of_the_functionals": {"shifts_whose_sign_they_agree_on": 3, "shifts_whose_sign_they_disagree_on": 0, "other_shifts_within_0.1_eV_of_zero_in_one_or_more": 1, "their_mean_span": "0.13 eV, or 14% of the shifts' mean size"}, "clean_face's_top_atoms'_binding_energies_in_r²SCAN_eV": ["O bonded to 3 La, 0.0 Å deep: 533.11", "O bonded to 6 La, 2.1 Å deep: 532.89"], "structure": {"about": "In Å, with z along the outward normal. The atoms with lines are numbered, and the rest of the species and the slab's nearest atoms follow.", "cell_ang": [[11.786, 0.0, 0.0], [-5.893, 10.207, 0.0], [0.0, 0.0, 25.0]], "atoms": ["Si1 0.00 0.00 0.00", "C2 1.57 -0.81 0.62", "O3 -0.02 0.02 -1.65", "O4 2.04 -3.69 -2.91", "C -1.52 -0.90 0.62", "H -2.45 -0.45 0.25", "H -1.57 -0.87 1.71", "H -1.50 -1.96 0.34", "C -0.04 1.78 0.58", "H -0.92 2.31 0.22", "H 0.85 2.33 0.24", "H -0.05 1.83 1.68", "H 2.47 -0.37 0.18", "H 1.66 -0.69 1.71", "H 1.57 -1.88 0.42", "La 4.02 -4.83 -2.86", "La 1.92 -1.37 -2.71", "La -0.09 -4.71 -2.68", "La -0.02 2.13 -2.86", "H 0.17 -2.58 -1.49", "La -1.94 -1.46 -2.62", "O 3.89 -0.25 -2.09", "O 3.93 -7.02 -2.10", "La 1.98 -3.65 -5.68", "O 1.98 3.15 -2.22", "O -3.91 -0.25 -2.18", "O 4.15 -2.37 -4.34", "O 1.99 -6.21 -4.34", "O -0.24 -2.28 -4.22", "O -2.13 -3.70 -2.14", "O 1.80 0.73 -4.15", "O -1.85 0.90 -4.22"]}, "run_times": ["the ground state of a slab in VASP, in PBEsol and then r²SCAN and then HSE06, with its answer to a field (104 atoms): 3,952 s on 16 vCPUs (AMD EPYC).", "a core hole of a slab in VASP, in PBEsol and then r²SCAN and then HSE06, 4 runs (104 atoms): 1,636 to 2,384 s each on 16 vCPUs (AMD EPYC, Intel Xeon)."]}